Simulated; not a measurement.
{"formula": "Tl2Ac2HfS6", "space_group": "C2/m", "property": "Bader charges", "method": {"name": "r²SCAN+rVV10, with Bader's analysis of the density", "program": "our DFT code", "known_error": "In our tests on over 100 crystals, our DFT code's and VASP's mean charges of an element differed by 0.01 e in the median, and by about 0.3 e at most, in perchlorates, where our DFT code's match a calculation with all the electrons."}, "notes": ["A Bader charge is not an oxidation state: in a salt it's usually smaller, and in an alloy it also counts how the atoms share the space.", "Our own script averages the atoms' charges, and gives any maximum of the density on a bond between two like atoms of a non-metal or metalloid to those atoms.", "The values leave out spin–orbit coupling.", "The remaining notes are on the crystal's structure and ground state.", "The gap in r²SCAN+rVV10 is typically 20 to 30% too narrow, by our tests."], "values": {"mean_charges_e": {"Tl": 0.61, "Ac": 2.06, "Hf": 2.26, "S": -1.27}, "mean_basin_volumes_Å3": {"Tl": 32.5, "Ac": 25.0, "Hf": 12.6, "S": 32.4}}, "structure": {"cell": {"a": 7.332, "b": 12.443, "c": 7.643, "beta": 108.4}, "sites": [["Tl", "4g", 0, 0.1687, 0], ["Ac", "4h", 0, 0.3344, 0.5], ["Hf", "2c", 0, 0, 0.5], ["S", "4i", 0.2172, 0, 0.2909], ["S", "8j", 0.2146, 0.147, 0.7001]], "relaxed_in": "r²SCAN+rVV10", "starting_structure": "a calculated one from the Alexandria database"}, "ground_state": {"method": "r²SCAN+rVV10", "program": "our DFT code", "energy_above_hull_meV_per_atom": 114, "magnetic_order": "none"}, "notes_on_the_results": {"notes": ["The basins leave out 3% of the cell, where the density is under 0.001 electrons per bohr³."]}, "run_times": {"this_property": ["Our DFT code, r²SCAN+rVV10 single point with Bader charges (11 atoms, 5×5×5 k-mesh): 28 s on 16 vCPUs (Intel Xeon)."]}}